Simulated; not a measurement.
{"formula": "La2TaMoN5", "space_group": "P2_1", "property": "relaxed structure and formation energy", "method": {"name": "r²SCAN", "program": "dft", "known_error": "On compounds other than oxides and halides in our tests, it missed measured formation enthalpies by 0.06 eV per atom and volumes by 1.6% on average. Its competing phases and elements may have used any of our builds. Put on one zero, their energies agreed within 0.13 meV per atom in nine of ten, but about one magnetic run in fifty ended in another state."}, "notes": ["The values with spin–orbit coupling rest on a further run, with no atom moved. All the others leave it out.", "The hull is built from a list of measured and predicted phases of these elements, in the same method. Most of those were relaxed by a learned potential and then loosely by DFT, which in a few left the potential's cell as it was.", "In our tests the cohesive energies of 22 transition metals missed by 0.4 eV per atom on average, and a compound carries its elements' errors in proportion.", "A label such as La1 counts that element's sites, in the structure's order.", "Our list of phases has no other structure of this formula, so none was compared."], "caution": "Some of these results are doubtful; see the notes after them.", "structure": {"cell": {"a": 3.497, "b": 10.803, "c": 6.97, "beta": 102.82}, "sites": [["La", "2a", 0.049, 0, 0.2198], ["La", "2a", 0.067, 0.3688, 0.2814], ["Ta", "2a", 0.3473, 0.6635, 0.4236], ["Mo", "2a", 0.3984, 0.2134, 0.9262], ["N", "2a", 0.1015, 0.6289, 0.1024], ["N", "2a", 0.3843, 0.0042, 0.5588], ["N", "2a", 0.2069, 0.2672, 0.6203], ["N", "2a", 0.4439, 0.6783, 0.7236], ["N", "2a", 0.5068, 0.8779, 1.0073]], "relaxed_in": "r²SCAN", "before_relaxation": {"source": "a calculated one from the Alexandria database", "space_group": "P2_1", "cell": {"a": 3.403, "b": 10.815, "c": 6.997, "beta": 103.68}, "sites": [["La", "2a", 0.0996, 0, 0.216], ["La", "2a", 0.1302, 0.3871, 0.2914], ["Ta", "2a", 0.2638, 0.6729, 0.4351], ["Mo", "2a", 0.459, 0.2259, 0.9403], ["N", "2a", 0.0586, 0.6408, 0.0995], ["N", "2a", 0.294, 0.0411, 0.5626], ["N", "2a", 0.3132, 0.2961, 0.6341], ["N", "2a", 0.3884, 0.6869, 0.7266], ["N", "2a", 0.4943, 0.8944, 0.9848]]}}, "values": {"formation_energy_eV_per_atom": -1.288, "energy_above_hull_meV_per_atom": 100, "cohesive_energy_eV_per_atom": 6.33, "band_gap_eV": 0.0, "states_at_fermi_level_per_eV_per_atom": 0.11, "unenhanced_sommerfeld_coefficient_mJ_per_K2_per_mol_of_atoms": 0.27, "density_g_per_cm3": 8.08, "volume_Å3_per_atom": 14.26, "magnetic_order": "none", "formation_energy_with_spin_orbit_eV_per_atom": -1.286, "band_gap_with_spin_orbit_eV": 0.0, "states_at_fermi_level_with_spin_orbit_per_eV_per_atom": 0.11, "dimensions_of_bonding": 3, "is_polar": true, "nearest_neighbours_Å": {"Mo–N": 1.85, "Ta–N": 1.95, "La–N": 2.39}, "neighbours": {"La1": "7 N at 2.39 to 2.97 Å, 3 Ta (1 at 3.38, 1 at 3.57 and 1 at 3.96 Å), 4 Mo at 3.48 to 3.90 Å and 5 La at 3.50 to 4.01 Å [2 more N at 3.61 to 3.66 Å]", "La2": "8 N at 2.47 to 3.09 Å, 3 Ta (1 at 3.39, 1 at 3.41 and 1 at 3.55 Å), 2 Mo at 3.40 and 3.44 Å and 5 La at 3.50 to 4.01 Å [1 more N at 3.68 Å]", "Ta": "5 N at 1.95 to 2.24 Å, 2 Mo at 2.83 and 3.20 Å, 5 La at 3.38 to 3.57 Å and 2 Ta at 3.50 Å", "Mo": "5 N at 1.85 to 2.41 Å, 2 Ta at 2.83 and 3.20 Å, 5 La at 3.40 to 3.55 Å and 2 Mo at 3.50 Å [distorted MoN₅ trigonal bipyramid]", "N1": "2 Mo at 1.94 and 2.02 Å (124° apart), 1 Ta at 2.24 Å and 2 La at 2.60 and 3.09 Å", "N2": "1 Ta at 1.95 Å and 3 La (1 at 2.39, 1 at 2.47 and 1 at 2.58 Å)", "N3": "2 Ta at 2.00 and 2.20 Å, 1 Mo at 2.17 Å and 2 La at 2.55 and 2.97 Å", "N4": "1 Ta at 2.05 Å, 1 Mo at 2.41 Å and 4 La at 2.59 to 2.72 Å", "N5": "1 Mo at 1.85 Å and 4 La (2 at 2.51, 1 at 2.75 and 1 at 2.76 Å)"}, "lowest_mixture_of_other_formulas": [{"formula": "La3Ta2N6", "space_group": "I4/mmm", "share_of_atoms": 0.531, "formation_energy_eV_per_atom": -1.643, "structure_is_from": "the Materials Project"}, {"formula": "La2MoN4", "space_group": "P2_1/c", "share_of_atoms": 0.271, "formation_energy_eV_per_atom": -1.37, "structure_is_by_analogy": true}, {"formula": "Mo5N6", "space_group": "P6_3/mcm", "share_of_atoms": 0.159, "formation_energy_eV_per_atom": -0.595, "structure_is_by_analogy": true}, {"formula": "Ta3N5", "space_group": "Cmcm", "share_of_atoms": 0.039, "formation_energy_eV_per_atom": -1.274, "structure_is_from": "the Materials Project"}], "energy_above_that_mixture_meV_per_atom": 100}, "notes_on_the_results": {"notes": ["DFT reaches this structure both by itself and after a learned potential has taken the relaxation's first steps. No distortion of lower symmetry was looked for, except any that an order of spins or orbitals brings, so the crystal may be unstable against one.", "The states at the Fermi level are averaged over about 0.1 eV. Its bands overlap so little that this average may be what gives it most of them, so they and the Sommerfeld coefficient are only rough.", "The crystal's relaxation moved far from the starting structure.", "Through its 7 N, La1 shares a face with 1 La, edges with 4 La, 1 Ta and 3 Mo, and corners with 5 La, 4 Ta and 1 Mo. Through its 8 N, La2 shares faces with 3 La, edges with 2 La, 3 Ta and 2 Mo, and corners with 5 La, 1 Ta and 3 Mo. Through its 5 N, Ta shares edges with 4 La and 2 Mo, and corners with 5 La, 2 Ta (Ta–N–Ta 113°) and 1 Mo. Through its 5 N, Mo shares edges with 5 La and 2 Ta, and corners with 4 La, 1 Ta and 2 Mo (Mo–N–Mo 124°).", "The formation energy is relative to double hcp La, bcc Ta, bcc Mo and N₂ molecules.", "No lower state came from starting with parallel or opposed spins.", "It has no gap, as the valence and conduction bands overlap, by at least 0.10 eV.", "With spin–orbit coupling it has no gap, as the valence and conduction bands overlap by at least 0.13 eV. Without it there is none, as they overlap by at least 0.10 eV. The two overlaps come from different k-points, so a change in them needn't all be the coupling's.", "Its bands, in r²SCAN, touch or overlap only slightly, and that functional can close a real gap."]}, "run_times": {"relaxation_and_ground_state": ["The learned potential PET-MAD, first guess at the structure, which DFT may not use (18 atoms): 14 s on 4 vCPUs (AMD EPYC).", "r²SCAN single point, 2 runs (18 atoms, 48 k-points, spin-polarised): 66 to 81 s each on 4 vCPUs (Intel Xeon).", "r²SCAN single point, 11 runs: from 7 s (18 atoms, 128 k-points, light settings) to 84 s (36 atoms, 64 k-points, spin-polarised, light settings) on 16 vCPUs, summing to 7.3 min.", "r²SCAN relaxation, 4 runs (18 atoms): from 21 s (64 k-points, spin-polarised, 6 steps) to 99 s (180 k-points, 14 steps) on 16 vCPUs, summing to 3.1 min.", "r²SCAN single point with band energies, 2 runs (18 atoms, 180 k-points): 12 s (bands at 24 k-points) and 31 s (bands at 284 k-points) on 16 vCPUs (AMD EPYC).", "r²SCAN single point with density of states (18 atoms, 105 k-points, 840-point k-mesh for the density of states): 37 s on 16 vCPUs (Intel Xeon).", "r²SCAN+SOC single point with density of states (18 atoms, 105 k-points, 840-point k-mesh for the density of states): 80 s on 16 vCPUs (AMD EPYC).", "r²SCAN+SOC single point with band energies (18 atoms, 105 k-points, bands at 15 k-points): 58 s on 16 vCPUs (Intel Xeon).", "Together these used 3.9 vCPU-hours."]}}